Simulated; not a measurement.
{"formula": "C14H22Cd2N6O12", "space_group": "P-1", "property": "orbital make-up of the electronic states", "method": {"name": "r²SCAN+rVV10, with Löwdin's projections of the states", "program": "our DFT code", "known_error": "In our tests on 61 crystals, our DFT code and VASP agreed within 0.05 eV on a centre and 1 point on a share nine times in ten, but another choice of orbitals often changes a share by 10 to 60% of itself, and typically moves a centre by 0.1 eV, or by 0.3 for an early metal's d and 0.7 for a metal's p."}, "notes": ["Our DFT code projects the states on free atoms' orbitals, made orthogonal by Löwdin's method, and our own script averages over energy, so counts and shares are approximate.", "A shell's centre is the mean energy of the middle 80% of its filled states, over all its element's atoms, and its marks are the means around their 10% and 90% points. Its count includes its share of the bonds, so a formally empty shell has one too.", "What a shell has below the lowest energy that is counted, as in the 2s bands of N, O and F, is left out, so its count can be short.", "In our tests against measurement (in arXiv:1505.05245 and arXiv:2007.11150), r²SCAN put the d states of Zn and Cd 1.6 to 3.2 eV too high.", "Energies are from the valence-band top, and states are counted down to −12 eV, or −17 for Cd 4d. A shell may have gaps between its marks, so its centre is a mean and needn't be a level. Weight in a distant band can pull a mark far out, and the centre too.", "The shares of the highest filled and the lowest empty state are means over any states that are degenerate with them. Those within 0.3 eV can differ, since a flatter band nearby can outweigh that state.", "The rest of the states lies in shells that aren't named, such as most elements' outer s, or in no orbital, as between the atoms. Most metals' empty p shells aren't projected on, so their neighbours' counts and shares take in part of that weight.", "The remaining notes are on the crystal's structure and ground state.", "The gap in r²SCAN+rVV10 is typically 20 to 30% too narrow, by our tests."], "values": {"filled_shells": {"Cd 4d": {"electrons_per_atom": 10.0, "centre_eV": -6.2, "lower_mark_eV": -7.2, "upper_mark_eV": -4.4}, "C 2p": {"electrons_per_atom": 2.7, "centre_eV": -4.87, "lower_mark_eV": -9.1, "upper_mark_eV": -0.9}, "O 2p": {"electrons_per_atom": 4.7, "centre_eV": -3.46, "lower_mark_eV": -8.0, "upper_mark_eV": -0.8}, "N 2p": {"electrons_per_atom": 2.9, "centre_eV": -5.5, "lower_mark_eV": -9.6, "upper_mark_eV": -1.2}, "H 1s": {"electrons_per_atom": 0.6, "centre_eV": -5.61, "lower_mark_eV": -9.7, "upper_mark_eV": -2.5}}, "shares_within_0.3_eV_of_the_valence_band_top_percent": {"C 2p": 90, "N 2p": 6, "O 2p": 3, "the rest": 1}, "shares_within_0.3_eV_of_the_conduction_band_bottom_percent": {"O 2p": 56, "N 2p": 37, "H 1s": 2, "C 2p": 1, "the rest": 4}, "shares_of_the_highest_filled_state_percent": {"C 2p": 92, "N 2p": 6, "O 2p": 2, "the rest": 1}, "shares_of_the_lowest_empty_state_percent": {"O 2p": 54, "N 2p": 37, "H 1s": 2, "C 2p": 1, "the rest": 6}}, "structure": {"cell": {"a": 7.528, "b": 7.725, "c": 9.6, "alpha": 82.01, "beta": 83.66, "gamma": 70.46}, "sites": [["Cd", "2i", 0.2162, 0.365, 0.1067], ["C", "2i", -0.0067, 0.7662, 0.4578], ["C", "2i", 0.0818, 0.9493, 0.0451], ["C", "2i", 0.1079, 0.6949, 0.6669], ["C", "2i", 0.1239, 0.7436, 0.0661], ["C", "2i", 0.1408, 0.2655, 0.4437], ["C", "2i", 0.3311, 0.7552, 0.4676], ["C", "2i", 0.4729, 0.5693, 0.4351], ["O", "2i", 0.013, 0.6713, 0.0265], ["O", "2i", 0.2705, 0.6437, 0.1273], ["O", "2i", 0.3291, 0.0734, 0.7533], ["O", "2i", 0.3694, 0.3584, 0.8921], ["O", "2i", 0.3995, 0.0353, 0.1541], ["O", "2i", 0.4686, 0.7757, 0.7907], ["N", "2i", 0.0674, 0.3106, 0.3135], ["N", "2i", 0.1496, 0.741, 0.5296], ["N", "2i", 0.4647, 0.9389, 0.796], ["H", "2i", 0.0092, 0.1954, 0.6542], ["H", "2i", 0.0547, 0.9979, 0.1498], ["H", "2i", 0.2062, 0.6669, 0.7474], ["H", "2i", 0.2105, 0.9772, 0.0015], ["H", "2i", 0.2833, 0.258, 0.4576], ["H", "2i", 0.3033, 0.85, 0.371], ["H", "2i", 0.3842, 0.8175, 0.5422], ["H", "2i", 0.3567, 0.2614, 0.8424], ["H", "2i", 0.4169, 0.5127, 0.3582], ["H", "2i", 0.4021, 0.402, 0.6178], ["H", "2i", 0.5057, 0.341, 0.8872]], "relaxed_in": "r²SCAN+rVV10", "starting_structure": "a measured one from the Crystallography Open Database"}, "ground_state": {"method": "r²SCAN+rVV10", "program": "our DFT code", "energy_above_hull_meV_per_atom": 285, "magnetic_order": "none"}, "notes_on_the_results": {"notes": ["The remaining notes are on the crystal's structure and ground state.", "Its volume ends 6% smaller than in the measured structure from which it began. The calculation leaves out thermal and zero-point expansion."]}, "run_times": {"this_property": ["Our DFT code, r²SCAN+rVV10 single point with density of states (56 atoms, 48 k-points, 384-point k-mesh for the density of states): 2.1 min on 16 vCPUs (AMD EPYC)."]}}